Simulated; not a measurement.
{"formula": "Th5GeSb4", "space_group": "I4/m", "property": "Mössbauer parameters", "of": {"nucleus": "121Sb"}, "method": {"name": "r²SCAN+rVV10", "program": "dft", "known_error": "In our tests its isomer shifts missed 16 measured ones by 0.5 mm/s on average, and its quadrupole couplings missed 83 measured ones of various elements, three of them Sb's, by 10% in the median."}, "notes": ["The parameters are for atoms at rest. Velocities are for the γ ray of 37.13 keV. The coupling is eQVzz, for the ground level's tabulated quadrupole moment Q of −543 mb (Stone, IAEA, INDC(NDS)-0833, 2021).", "The isomer shift is against InSb, from the density at the nucleus by a straight line that is fitted to the measured shifts of 16 sites. In our tests that line put InSb itself at +0.47 mm/s, and not at zero. How well it ranks similar crystals hasn't been tested.", "Spin–orbit coupling is left out, which can move the gradients at and beside Th and Sb. In our tests it moved some heavy elements' by next to nothing, and Bi's in Bi₂Se₃ by over half."], "values": {"sites": {"Sb": {"isomer_shift_mm_per_s": 1.38, "quadrupole_coupling_mm_per_s": -1.18, "Vzz_1e21_V_per_m2": 2.69, "asymmetry": 0.1, "Vzz_axis": "at right angles to c (towards a neighbouring Th)"}}}, "structure": {"cell": {"a": 9.957, "c": 6.302}, "sites": [["Th", "2a", 0, 0, 0], ["Th", "8h", 0.2152, 0.4024, 0], ["Ge", "2b", 0, 0, 0.5], ["Sb", "8h", 0.0941, 0.6965, 0]], "relaxed_in": "r²SCAN+rVV10", "starting_structure": "a calculated one from the Alexandria database"}, "ground_state": {"method": "r²SCAN+rVV10", "program": "dft", "energy_above_hull_meV_per_atom": 9, "magnetic_order": "none"}, "notes_on_the_results": {"notes": ["By Löwdin's projections, Sb's valence shell holds 1.48 s and 3.76 p electrons, of which the p orbital along the axis of Vzz holds 1.25 electrons, and the two across it 1.25 each on average. These counts move charge from anions to cations, so they compare only between sites with like neighbours, and to about 0.03 electron. In our tests an imbalance of under 0.2 electron followed the gradient poorly. In a few test crystals an s electron was worth about −19 mm/s of shift, and a p electron +1."]}, "run_times": {"this_property": ["r²SCAN+rVV10 single point with electric field gradients, 2 runs (10 atoms): 27 s (640 k-points) and 51 s (1,296 k-points) on 16 vCPUs (Intel Xeon).", "r²SCAN+rVV10 single point (10 atoms, 320 k-points): 15 s on 16 vCPUs (Intel Xeon).", "Together these used 25 vCPU-minutes."]}}